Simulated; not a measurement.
{"formula": "Y2Ga2Al", "space_group": "C2/m", "property": "magnetic ground state among collinear orders", "method": {"name": "r²SCAN", "program": "dft", "known_error": "On metals with no moment on V to Ni or in an f shell in our tests, it told rightly whether a magnet has a net moment or is an antiferromagnet in 4 of 7, gave moments to 7 of 18 that have no magnetic order, and made weak magnets' moments several times too large. Its competing phases and elements may have used any of our builds. Put on one zero, their energies agreed within 0.13 meV per atom in nine of ten, but about one magnetic run in fifty ended in another state."}, "notes": ["The moments are spins alone, and a site's is that within a sphere whose radius is about 0.4 of its atom's shortest bond.", "A label such as Y1 counts that element's sites, in the structure's order."], "caution": "Some of these results are doubtful; see the notes after them.", "structure": {"cell": {"a": 10.929, "b": 4.32, "c": 10.432, "beta": 118}, "sites": [["Y", "4i", 0.0054, 0, 0.1788], ["Y", "4i", 0.1839, 0, 0.602], ["Ga", "4i", 0.362, 0, 0.9349], ["Ga", "4i", 0.4781, 0, 0.6128], ["Al", "4i", 0.2839, 0, 0.1484]], "relaxed_in": "r²SCAN", "starting_structure": "a calculated one from the Alexandria database"}, "values": {"magnetic_order": "ferromagnetic", "kind_of_order_is_decided_in_this_method": true, "net_moment_μB_per_formula_unit": 0.69, "magnetisation_T": 0.074, "site_moments_μB": {"Y1": 0.11, "Y2": 0.14}, "spin_polarisation_at_fermi_level_percent": -19, "list_of_orders": [{"order": "parallel spins", "energy_meV_per_magnetic_atom": 0}, {"order": "no moments", "energy_meV_per_magnetic_atom": 13.6}]}, "ground_state": {"method": "r²SCAN", "program": "dft", "energy_above_hull_meV_per_atom": 14}, "notes_on_the_results": {"notes": ["By their coarse meshes of k-points, the list's energies can be several meV off.", "The polarisation is averaged over about 0.1 eV, and is negative since it favours the minority spin.", "Another structure of this formula, one from Alexandria in space group P4/mbm, lies 11 meV per atom below the crystal.", "DFT often gives a metal weak moments that the real one lacks, so this one's may not be real.", "This is the lowest state found from seven collinear starts. The list's distances and energies, per Y, are from rougher runs with fewer k-points, on the structure relaxed from parallel spins. With the two compared states relaxed and with the full k-points, the best other state lies 10.9 meV per Y higher."]}}